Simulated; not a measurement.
{"formula": "La2MgTiO6", "space_group": "P2_1/c", "property": "a calculation that gave no result", "of": "the paramagnet's gap, local moments and mass enhancement, from its d electrons' repulsion", "method": {"name": "DFT+DMFT, starting from the crystal as relaxed in r²SCAN", "program": "Quantum ESPRESSO 7.5", "settings": {"double_counting": "following", "bands": "pbesol", "kelvin": 600, "anion_u": true}, "in_general": "Dynamical mean-field theory solves open d shells' density–density repulsion by quantum Monte Carlo, without magnetic order, spin–orbit coupling or correlations between atoms. It starts from DFT, with a fixed U lowering anions' p levels. U is from linear response (±0.5 eV), and J 70% of the atom's. Gaps are mostly within 1 eV of measurement (Fe₂O₃'s is nearly doubled), γ within about threefold. Some Mott insulators stay metallic. This calculation starts from PBEsol's bands. In our tests its gaps on r²SCAN's and PBEsol's bands differed by up to about 0.8 eV, either way. On r²SCAN's its γ was lower in 9 of 10 metals, typically by 15%, and so further below measurement in 8. On r²SCAN's bands over a third of the high-spin oxides of Mn, Fe and Co didn't settle, and so got no values. On PBEsol's, the fluoride MnF₂'s gap is 2 to 4 eV too narrow. Quantum ESPRESSO gives the bands and U. TRIQS gives the orbitals and lattice sums, and w2dynamics the Monte Carlo, which TRIQS repeats. Our own scripts run the loop, fit the self-energy, and derive gaps, masses and γ."}, "notes": ["Its times may leave out other runs that it had begun."], "structure": {"cell": {"a": 5.558, "b": 5.588, "c": 9.624, "beta": 125.19}, "sites": [["La", "4e", 0.2562, 0.0323, 0.7495], ["Mg", "2a", 0, 0, 0], ["Ti", "2d", 0.5, 0, 0.5], ["O", "4e", 0.1795, 0.0172, 0.257], ["O", "4e", 0.2632, 0.7084, 0.0403], ["O", "4e", 0.3342, 0.221, 0.042]], "relaxed_in": "r²SCAN", "starting_structure": "a measured one from the Crystallography Open Database"}, "notes_on_the_results": {"notes": ["In PBEsol without spin, the d shell of Ti has under 0.25 states in the nearest 1.5 eV of the filled bands or of the empty ones. That is this method's cut-off, so it finds no open shell to correlate."]}, "run_times": {"this_calculation": ["Quantum ESPRESSO, PBEsol ground state with its orbital projections (20 atoms): 61 s on 16 vCPUs (AMD EPYC)."]}}